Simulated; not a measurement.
{"film": "amorphous In–Zn oxide (In:Zn = 1:1)", "defect": "one added H", "method": "Plane-wave PAW DFT in VASP 6.6.1, with the potentials In_d, Ga_d_GW, Zn, O and H, at 450 eV, in a periodic amorphous cell of about 72 metal atoms, made self-consistent at the one k-point (¼, ¼, ¼). Each run begins with a rough one in PBEsol, which in a charged cell gives a BRMIX warning, as it starts from neutral atoms. Every run is a single point at a structure that r²SCAN relaxed in our DFT code, in a cell that a learned potential had quenched. A defect's structure is a minimum from a search about one site. It needn't be the lowest there, nor its charge the stable one. The cell has one defect for about 100 O, and a uniform background cancels any charge. Its O are matched to the perfect film's by the least movement, which also names any vacant site, and a distance from the defect is from the nearest of that site and its H. r²SCAN and LAK are meta-GGAs, and HSE06 is a screened hybrid. A quadrupole coupling, as NMR sees it, is C_Q = eQV_zz/h, where V_zz is the largest principal value in size of the electric field gradient at the nucleus, with the atoms at rest and no spin. η is that tensor's asymmetry, from 0 to 1, and near 1 the sign of C_Q means little. Q is 2.85783 for ²H, −25.58 for ¹⁷O, 772 for ¹¹⁵In, 107 for ⁷¹Ga and 122 for ⁶⁷Zn, in mb (Pyykkö, Mol. Phys. 116, 1328, 2018), the last good to 8%. The cores are frozen, so their polarisation is left out. The atoms described are any H, any hydroxyl's O, the nearest metal to any H on metal and, where electrons are trapped, the nearby metal or pair of metals whose spheres gain most s electrons in r²SCAN. Beside an H, those must also match the metals that hold the electrons in our DFT code. If that leaves no O or no metal, the most changed one is added, which is that within 4 Å whose 1s level the defect moves most, up or down. In, Ga and Zn count as bonded to O within 2.65, 2.35 and 2.5 Å, and to H within 2.45, 2.2 and 2.25, and H to O within 1.3.", "film's_making": "The film is modelled by 7 cubic, periodic and stoichiometric cells of 162 atoms, with no surface and no hydrogen of their own. A learned potential cooled each from a melt, at 10 K/ps from 1,900 to 700 K, at no pressure. 5 more of this film's cells were dropped for beginning to crystallise. r²SCAN relaxed the cells to zero pressure, though a cube keeps a shear stress of about 1 GPa, and aged them: it put a vacancy (neutral, and +2) or a proton at each O, or a hydride beside each metal atom, relaxed, undid that and relaxed again, and kept any form that was over 0.04 eV lower with no O–O or metal–metal bond. A wider search can still find lower ones. A sputtered or ALD film isn't made so, and its structure may differ.", "known_errors": "Against PySCF's r²SCAN with all electrons in 11 small molecules, the gradients at In, Ga and Zn were on average 10 to 12% too small with the usual potentials, and 2 to 4% with semicore ones, which free the next s and p shells. With either they were about 4% too small at O, and 3% too large at H. In four cells of amorphous InGaZnO₄, semicore potentials raised In's by 10%, Ga's by 9% and Zn's by 4%. No value here is corrected for that. In five defects' cells with the usual potentials, a cutoff of 600 eV or four k-points moved an element's in r²SCAN by under 1% on average. No larger cell was tried, and no second code has repeated a film.", "lab_check": "Against seven measured couplings of Zn, Ga and O in crystalline oxides and hydroxides, r²SCAN's median miss was 20%, which misses our bar of 15%, LAK's 20% and HSE06's 18%. r²SCAN's were 20 to 26% too small at three Ga, 43% at the one Zn, and up to 17% too large at three O. With semicore potentials, which we tried afterwards, its median miss was 18%. We found none at In or H, or in a film.", "series": "Quadrupole couplings: added H atoms in amorphous In–Zn oxide (In:Zn = 1:1)", "cell": {"name": "cell 4, site 109", "atoms_with_no_defect": "In36 Zn36 O90", "side_Å": 12.76, "film's_density_g/cm³": 6.32}, "charge": "+1", "hydrogen_is": "a hydroxyl", "atoms_within_4_Å_of_the_defect_or_described_below,_by_their_numbers_in_this_cell,_xyz_in_Å": "H 162: 0.00 0.00 0.00; O 122: 0.71 -0.30 -0.62; O 105: -1.00 0.24 1.33; In 18: -0.03 2.11 1.51; Zn 69: -1.40 -1.74 1.33; In 3: 0.90 -2.43 -0.85; O 93: 1.89 2.01 0.54; In 31: 1.33 0.63 -2.49; O 115: -2.25 -1.86 -0.40; In 20: 2.97 0.23 0.40; In 10: -1.95 -0.77 -2.20; O 127: 0.30 -2.76 1.35; O 126: -0.69 2.94 -0.64; O 102: -0.79 0.96 -2.92; In 29: -3.06 0.81 0.96; O 101: -3.00 0.80 -1.21; O 109: 2.73 -1.92 0.48; O 72: -0.47 -2.26 -2.68; Zn 62: -1.08 0.16 3.51; O 88: 2.20 -1.74 -2.38; In 2: 1.86 -2.07 2.53; O 112: -2.20 2.64 1.63; O 157: 2.78 -0.17 2.63; O 86: 3.37 0.67 -1.73", "about_this_form": ["The film doesn't go back once this defect is undone, so its changes include a lasting rearrangement."], "nuclei": [{"nucleus": "²H of atom 162", "is": "a hydroxyl's H", "neighbours_(and_how_many_O_each_metal_has)": "nearest O at 0.993 and 1.68 Å; its O has In at 2.15 Å (6 O), In at 2.18 Å (6 O), In at 2.54 Å (6 O)", "C_Q_MHz": {"r²SCAN": 0.208, "LAK": 0.206, "HSE06": 0.208}, "η": {"r²SCAN": 0.05, "LAK": 0.06, "HSE06": 0.05}}, {"nucleus": "¹⁷O of atom 122", "is": "a hydroxyl's O", "neighbours_(and_how_many_O_each_metal_has)": "In at 2.15 Å (6 O), In at 2.18 Å (6 O), In at 2.54 Å (6 O); H at 0.993 Å", "from_the_defect_Å": 0.99, "in_the_perfect_film": "In at 2.11 Å (5 O), In at 2.13 Å (6 O), In at 2.22 Å (5 O)", "moved_from_there_Å": 0.22, "in_the_perfect_film_in_r²SCAN": {"C_Q_MHz": 3.05, "η": 0.79}, "C_Q_MHz": {"r²SCAN": -4.71, "LAK": -4.93, "HSE06": -4.75}, "η": {"r²SCAN": 0.65, "LAK": 0.58, "HSE06": 0.69}}, {"nucleus": "¹¹⁵In of atom 10", "is": "the most changed metal within 4 Å", "neighbours": "O at 2.12, 2.13, 2.15, 2.20 and 2.23 Å; nearest metal Zn at 3.11 Å", "from_the_defect_Å": 3.04, "in_the_perfect_film": "O at 2.08, 2.11, 2.15, 2.18 and 2.22 Å; nearest metal In at 3.16 Å", "moved_from_there_Å": 0.77, "in_the_perfect_film_in_r²SCAN": {"C_Q_MHz": 359, "η": 0.05}, "C_Q_MHz": {"r²SCAN": 323, "LAK": 318, "HSE06": 341}, "η": {"r²SCAN": 0.2, "LAK": 0.2, "HSE06": 0.19}}], "other_atoms_within_4_Å": {"columns": "the atom (and its neighbours), its distance from the defect in Å, C_Q in MHz in the perfect film in r²SCAN, the same here in r²SCAN, LAK and HSE06, and η here in r²SCAN", "rows": ["O 105 (In2Zn2) 1.68 3.08 -2.96 -2.80 -3.10 0.33", "In 18 (6 O) 2.59 -239 -201 -200 -213 0.60", "Zn 69 (4 O) 2.60 23.9 -22.7 -22.9 -24.1 0.82", "In 3 (6 O) 2.73 -258 -258 -256 -271 0.85", "O 93 (In4) 2.81 2.97 3.07 2.87 3.25 0.23", "In 31 (6 O, was 5 O) 2.89 178 -148 -147 -157 0.71", "O 115 (InZn2) 2.94 4.20 4.60 4.30 4.80 0.80", "In 20 (6 O, was 5 O) 3.01 -188 -146 -146 -154 0.84", "O 127 (In3Zn) 3.08 2.88 2.95 2.84 3.05 0.39", "O 126 (In4) 3.09 -2.26 -2.57 -2.33 -2.76 0.33", "O 102 (In4) 3.18 1.41 0.84 0.80 0.88 0.72", "In 29 (5 O, was 6 O) 3.31 -165 -151 -149 -161 0.28", "O 101 (In4) 3.33 1.13 -1.57 -1.49 -1.60 0.74", "O 109 (In4) 3.38 -3.15 -2.76 -2.69 -2.87 0.48", "O 72 (In3Zn) 3.53 3.34 3.18 2.94 3.35 0.40", "Zn 62 (5 O) 3.67 28.3 -25.7 -26.3 -26.9 0.18", "O 88 (In3Zn, was In2Zn) 3.68 3.95 2.74 2.42 2.92 0.24", "In 2 (5 O) 3.76 180 167 165 177 0.50", "O 112 (In4) 3.81 2.55 2.49 2.35 2.65 0.83", "O 157 (In2Zn2) 3.83 -2.56 -2.55 -2.45 -2.68 0.64", "O 86 (In3Zn) 3.85 -2.04 -2.02 -1.92 -2.13 0.45"]}, "run_times": ["r²SCAN ground state, with core levels and field gradients, in VASP, 2 runs (162 to 163 atoms): 439 to 983 s each on 16 vCPUs (AMD EPYC, Intel Xeon).", "LAK ground state, with core levels and field gradients, in VASP (163 atoms): 935 s on 16 vCPUs (AMD EPYC).", "HSE06 ground state, with core levels and field gradients, in VASP (163 atoms): 2,576 s on 16 vCPUs (Intel Xeon)."]}